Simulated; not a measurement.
{"property": "adsorption energy", "adsorbate": "Cl2", "adsorbate_name": "chlorine", "adsorbate_formula": "Cl2", "surface": "bare CoSi₂(111), ending in a Si–Co–Si trilayer", "series": ["Adsorption of the halogens on bare CoSi₂(111), ending in a Si–Co–Si trilayer, changing the halogen", "Adsorption of chlorinating gases on bare CoSi₂(111), ending in a Si–Co–Si trilayer, changing the gas", "Adsorption of Cl2 on bare silicides and aluminides, changing the compound"], "definition": "The energy of the slab with one adsorbate, less those of the relaxed clean slab and the free adsorbate, so that a negative one means binding. It has no zero-point, thermal or spin–orbit term.", "method": "Plane-wave PAW DFT, with a dipole correction and Gaussian smearing of 0.2 eV, extrapolated to none. r²SCAN+rVV10 relaxed the slabs at a cutoff of 570 eV with a shifted 3×3 mesh. rev-vdW-DF2, vdW-DF2 and RPBE each relaxed the lowest structure and its references again, with no search of its own (so a looser form may be lower in it) and with the slab scaled to its own lattice, at 510 eV (570 for vdW-DF2). The free adsorbate is in a box, at Γ with 0.01 eV of smearing. The DFT code's cutoffs are the middle of a smooth edge, and its single points have its search for lower electronic states. The slab's runs have no spin.", "slab": "The slab was cut from the bulk crystal, with 3 Si–Co–Si trilayers. The lowest is held at the bulk's places. Its cell has 54 Si and 27 Co, and one adsorbate on one side, which is 0.91 per nm².", "search": "The learned potential PET-MAD with D3 and another learned potential proposed poses from 208 starts and 24 further moves. DFT took a few steps in 15 trials, and went on to relax 10. The search was for the whole molecule, and didn't look for its reactions, whose products may lie much lower. Starts were put in contact, so a barrier may lie between the gas and a structure here.", "known_errors": "This sort of face wasn't checked against measurements. On others r²SCAN+rVV10 mostly bound small adsorbates too strongly, with mean errors of 23% for atoms, radicals and CO on bare metals, 31% for other molecules there and 41% on bare conducting compounds. Against the RPA on its own structures, on Cu, Ru, Mo and TiN, r²SCAN+rVV10 bound molecules more strongly by 0.42 eV on average (44%, in 38 cases), and atoms and radicals by 0.45 eV (12%, in 17). rev-vdW-DF2 did so by 21% and 13%. In 70 random cases, two searches that were at least as thorough as this one differed by over 0.05 eV in five (by up to 1.2 eV, or about 50%), and in a sixth only one of them found a minimum with the molecule whole. So a lower structure is missed in a few per cent or more. In 25 cases, 1.3 to 2 times the area moved the energy by 0.02 eV on average (1%), and 0.19 at most. On ten metallic faces two more held layers moved CO's and O's energies by 0.06 eV on average (2%), and by 0.13 at most.", "outcome": "No start stayed whole when DFT relaxed it, even one that began with no bond to the surface, so there is no value for the whole adsorbate. The rest is for the lowest product of those starts or of the same at other sites, which needn't be the lowest that there is.", "energy_of_that_product_eV": {"r²SCAN+rVV10": -4.3, "rev-vdW-DF2": -3.79, "vdW-DF2": -3.63, "RPBE": -3.14}, "agreement": "The 4 functionals agree on the sign. They span 1.16 eV, or 27% of r²SCAN+rVV10's value.", "in_r²SCAN+rVV10": {"geometry": {"about": "A bond here is a distance within 0.4 Å of the sum of two covalent radii, or 0.3 Å with H.", "binding": "It is split into 2 × Cl (bonded to the surface's Co and Si). Within the adsorbate 1 Cl–Cl bond opened.", "bonds_to_the_surface": {"adsorbate Cl to surface Si": {"ang": [2.15, 2.17], "bond_index_ICOBI": [0.68, 0.65]}, "adsorbate Cl to surface Co": {"ang": [2.39, 2.41], "bond_index_ICOBI": [0.19, 0.19]}}, "height_of_its_lowest_Cl_over_the_outermost_Si_ang": 1.7, "largest_move_in_the_slab_but_for_H_ang": {"Co": 0.16}, "shortest_distance_to_its_periodic_images_ang": 7.56}, "rVV10's_term_within_the_whole_eV": -0.28, "bader_charges_e": {"net_on_the_adsorbate's_atoms": -1.35, "at_its_closest_bonds_before_and_after": {"surface Si": [0.41, 0.94], "adsorbate Cl": [0.0, -0.68], "surface Co": [-1.02, -0.75]}}, "dipole_of_the_free_adsorbate_debye": 0.0, "work_function_clean_and_covered_eV": [5.33, 5.15], "d_band_centre_of_the_clean_site_from_the_fermi_level_eV": {"Co": -1.28}, "other_relaxed_structures": [{"binding": "It is split into Cl (bonded to the surface's Si) and Cl (bonded to the surface's Co and Si). Within the adsorbate 1 Cl–Cl bond opened.", "energy_from_the_same_zero_eV": -4.21}], "structure": {"about": "In Å, from the slab's nearest atom, with z along the outward normal.", "cell_ang": [[11.259, 0.0, 0.0], [-5.629, 9.75, 0.0], [0.0, 0.0, 25.0]], "adsorbate": ["Cl -0.03 -1.22 1.78", "Cl -1.91 1.97 1.76"], "nearest_atoms_of_the_slab": ["Si 0.00 0.00 0.00", "Si -1.94 3.32 0.06", "Co -1.93 1.04 -0.44", "Co -0.06 -2.25 -0.40", "Si -3.89 -0.08 0.06", "Si 1.90 -3.35 0.07", "Si -2.01 -3.36 0.09", "Si -1.92 -1.11 -1.30", "Si -0.07 2.19 -1.36", "Si 1.82 -1.13 -1.34", "Si -3.80 2.13 -1.34", "Co 1.81 1.07 -0.64", "Co -0.07 4.33 -0.62", "Co -3.81 4.30 -0.62"]}}, "as_the_other_functionals_relaxed_it": {"rev-vdW-DF2": {"lattice_longer_by_percent": 0.8, "bond_from_its_Cl_to_Si_ang": 2.18}, "vdW-DF2": {"lattice_longer_by_percent": 3.1, "binding": "It is split into 2 × Cl (bonded to the surface's Si). Within the adsorbate 1 Cl–Cl bond opened.", "bond_from_its_Cl_to_Si_ang": 2.13}, "RPBE": {"lattice_longer_by_percent": 1.6, "bond_from_its_Cl_to_Si_ang": 2.19}}, "orbital_levels_from_the_vacuum_eV": {"about": "An empty level within 1.2 eV of the vacuum is left out.", "r²SCAN+rVV10": {"free_adsorbate": {"highest_filled": -7.58, "lowest_empty": -4.12}}}, "runs_below": "They are those on the slab with its adsorbate, and any that ran out of memory. The references' had like inputs, and are left out with their warnings. The first steps were stopped after six on purpose, which the DFT code can call a failure.", "run_times": ["relaxations with a learned potential, and not DFT (83 atoms): 19 s on one shared H100.", "search for poses with the learned potential PET-MAD-S 1.6.0 and D3 (83 atoms): 888 s on 16 vCPUs (Intel Xeon).", "r²SCAN+rVV10 first steps from several poses in the DFT code, 5 runs (83 atoms): 513 to 1,349 s each on 8 vCPUs (AMD EPYC, Intel Xeon).", "r²SCAN+rVV10 relaxation, 10 runs (83 atoms): 119 to 2,425 s each on 8 vCPUs (AMD EPYC, Intel Xeon).", "r²SCAN+rVV10 single point, 2 runs (83 atoms): 523 to 1,506 s each on 8 vCPUs (Intel Xeon).", "rev-vdW-DF2 relaxation (83 atoms): 264 s on 8 vCPUs (Intel Xeon).", "rev-vdW-DF2 single point (83 atoms): 57 s on 8 vCPUs (AMD EPYC).", "vdW-DF2 relaxation (83 atoms): 313 s on 8 vCPUs (AMD EPYC).", "vdW-DF2 single point (83 atoms): 82 s on 8 vCPUs (AMD EPYC).", "RPBE relaxation (83 atoms): 177 s on 8 vCPUs (Intel Xeon).", "RPBE single point (83 atoms): 82 s on 8 vCPUs (Intel Xeon)."]}